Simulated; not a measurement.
{"formula": "(O2)Mn2F9", "space_group": "C2/c", "property": "relaxed structure and formation energy", "method": {"name": "r²SCAN+U+rVV10 (U = 1.7 eV on Mn)", "program": "dft", "known_error": "On oxides and halides with a U in our tests, it missed measured formation enthalpies by 0.03 eV per atom and volumes by 2% on average; but in 131 F-rich crystals, r²SCAN+rVV10, mostly without a U, made every volume smaller than the measured one, by 6% on average. Its competing phases and elements may have used any of our builds. Put on one zero, their energies agreed within 0.13 meV per atom in nine of ten, but about one magnetic run in fifty ended in another state."}, "notes": ["The hull is built from a list of measured and predicted phases of these elements, in the same method. Most of those were relaxed by a learned potential and then loosely by DFT, which in a few left the potential's cell as it was.", "The energies of the metals with a U, and of O₂, F₂ and Cl₂, each have a shift that is fitted to measured formation enthalpies.", "In our tests on fluorides of Cr and Co, the method favoured the metal's higher valence by about 0.2 eV per metal atom, which bears on the energy above the hull.", "A label such as Mn1 counts that element's sites, in the structure's order.", "The formation energy is relative to Mn's fitted energy, O₂'s fitted energy and F₂'s fitted energy.", "Our list of phases has no other structure of this formula, so none was compared.", "Its gap is called direct or indirect in the zone of the magnetic cell, which is twice as large as the crystal's primitive cell and folds its bands.", "In our tests on five chlorides and bromides, the gap in r²SCAN with a U was up to 1.5 eV too narrow. We have tested no fluoride, whose gap may be several eV too narrow.", "r²SCAN+U+rVV10 can choose the wrong magnetic order, or give one to a crystal that really has none."], "structure": {"cell": {"a": 17.18, "b": 8.198, "c": 9.107, "beta": 101.59}, "sites": [["Mn", "8f", 0.0739, 0.244, 0.0549], ["Mn", "8f", 0.1261, 0.3668, 0.4361], ["O", "8f", 0.1899, 0.0526, 0.7168], ["O", "8f", 0.1946, 0.1248, 0.8244], ["F", "8f", 0.0382, 0.246, 0.4785], ["F", "8f", 0.0647, 0.4419, 0.9476], ["F", "8f", 0.0707, 0.1411, 0.8857], ["F", "8f", 0.072, 0.0613, 0.1547], ["F", "8f", 0.0738, 0.3668, 0.2296], ["F", "8f", 0.1643, 0.3766, 0.6269], ["F", "8f", 0.1731, 0.1846, 0.4134], ["F", "8f", 0.1773, 0.2508, 0.0914], ["F", "8f", 0.2023, 0.4875, 0.3938]], "relaxed_in": "r²SCAN+U+rVV10 (U = 1.7 eV on Mn)", "before_relaxation": {"source": "a calculated one from the Materials Project", "space_group": "C2/c", "cell": {"a": 17.31, "b": 8.344, "c": 9.094, "beta": 101.39}, "sites": [["Mn", "8f", 0.0741, 0.2477, 0.0542], ["Mn", "8f", 0.1256, 0.3669, 0.4372], ["O", "8f", 0.1896, 0.0481, 0.7132], ["O", "8f", 0.1941, 0.122, 0.8226], ["F", "8f", 0.0373, 0.2505, 0.4786], ["F", "8f", 0.0655, 0.4439, 0.9492], ["F", "8f", 0.07, 0.1483, 0.8833], ["F", "8f", 0.0719, 0.067, 0.1525], ["F", "8f", 0.0744, 0.3671, 0.2303], ["F", "8f", 0.1632, 0.3753, 0.6288], ["F", "8f", 0.1714, 0.1863, 0.414], ["F", "8f", 0.1768, 0.2537, 0.0894], ["F", "8f", 0.2021, 0.4847, 0.3957]]}}, "values": {"formation_energy_eV_per_atom": -1.962, "energy_above_hull_meV_per_atom": 0, "band_gap_eV": 1.1, "gap_is_direct": true, "least_direct_gap_eV": 1.1, "density_g_per_cm3": 3.31, "volume_Å3_per_atom": 12.08, "magnetic_order": "antiferromagnetic", "kind_of_order_is_decided_in_this_method": true, "net_moment_μB_per_formula_unit": 0.0, "dimensions_of_bonding": 1, "is_polar": false, "nearest_neighbours_Å": {"O–O": 1.13, "Mn–F": 1.73}, "neighbours": {"Mn1 and Mn2": "6 F at 1.73 to 1.91 Å [MnF₆ octahedron, uneven bonds, angles 84 to 94°]", "O1 and O2": "1 O at 1.13 Å", "F1, F2 and F5": "2 Mn at 1.88 to 1.91 Å (138 to 143° apart)", "F3, F4, F6, F7, F8 and F9": "1 Mn at 1.73 to 1.76 Å"}, "shortest_distances_of_other_pairs_Å": {"Mn–Mn": 3.54}, "lowest_mixture_of_other_formulas": [{"formula": "MnF4", "space_group": "I4_1/a", "share_of_atoms": 0.769, "formation_energy_eV_per_atom": -2.435, "structure_is_from": "the Materials Project"}, {"formula": "OF2", "space_group": "Pnma", "share_of_atoms": 0.115, "formation_energy_eV_per_atom": -0.028, "structure_is_from": "the Materials Project"}, {"formula": "O2", "share_of_atoms": 0.115}], "energy_above_that_mixture_meV_per_atom": -86}, "measured": ["Measured: volume 12.57 Å³/atom (diffraction)."], "notes_on_the_results": {"notes": ["DFT reaches this structure both by itself and after a learned potential has taken the relaxation's first steps. No distortion of lower symmetry was looked for, except any that an order of spins or orbitals brings, so the crystal may be unstable against one.", "Through its 6 F, each Mn shares corners with 3 Mn (Mn–F–Mn 138 to 143°). That count leaves out O.", "The strongest bonds, judged by their lengths, form chains and separate O₂ groups, and the shortest contact between those is O–F at 2.20 Å.", "The relaxed crystal is itself among the listed phases, one from the Materials Project, and the Materials Project or the COD lists a sample in its space group.", "Occupations of the d shells' natural orbitals, out of 1 for each spin, with U = 1.7 eV on Mn: Mn1, majority 0.99, 0.98 × 2, 0.41, 0.40 and minority 0.29 × 2, 0.14 × 3; Mn2, majority 0.99 × 3, 0.40 × 2 and minority 0.29, 0.28, 0.15, 0.14 × 2."]}, "run_times": {"relaxation_and_ground_state": ["The learned potential PET-OMat, first guess at the structure, which DFT may not use (52 atoms): 14 s on 4 vCPUs (AMD EPYC).", "r²SCAN+U+rVV10 single point, 56 runs: from 14 s (52 atoms, 18 k-points, light settings) to 48 s (52 atoms, 18 k-points, spin-polarised, light settings) on 16 vCPUs, summing to 26 min.", "r²SCAN+U+rVV10 relaxation, 5 runs (spin-polarised): from 38 s (52 atoms, 36 k-points, 2 steps) to 2.4 min (52 atoms, 36 k-points, 11 steps) on 16 vCPUs (AMD EPYC), summing to 6.2 min.", "r²SCAN+U+rVV10 single point with band energies, 2 runs (104 atoms, 36 k-points, spin-polarised): 88 s (bands at 10 k-points) and 2.5 min (bands at 30 k-points) on 16 vCPUs (AMD EPYC).", "Together these used 9.6 vCPU-hours."]}}